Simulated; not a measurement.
{"formula": "La2Ir7Al12", "space_group": "P-6", "property": "orbital make-up of the electronic states", "method": {"name": "r²SCAN, with Löwdin's projections of the states", "program": "our DFT code", "known_error": "In our tests on 61 crystals, our DFT code and VASP agreed within 0.05 eV on a centre and 1 point on a share nine times in ten, but another choice of orbitals often changes a share by 10 to 60% of itself, and typically moves a centre by 0.1 eV, or by 0.3 for an early metal's d and 0.7 for a metal's p."}, "notes": ["Our DFT code projects the states on free atoms' orbitals, made orthogonal by Löwdin's method, and our own script averages over energy, so counts and shares are approximate.", "A shell's centre is the mean energy of the middle 80% of its filled states, over all its element's atoms, and its marks are the means around their 10% and 90% points. Its count includes its share of the bonds, so a formally empty shell has one too.", "Energies are from the Fermi level, and states are counted down to −12 eV, or −17 for La 5d and Al 3p. A shell may have gaps between its marks, so its centre is a mean and needn't be a level. Weight in a distant band can pull a mark far out, and the centre too.", "Densities of states are of both spins, and are converged to about 5%, except beside narrow peaks and in dips. Those at the Fermi level are averaged over about 0.1 eV, so beside a steep edge they take in its tail.", "The rest of the states lies in shells that aren't named, such as most elements' outer s, or in no orbital, as between the atoms. Most metals' empty p shells aren't projected on, so their neighbours' counts and shares take in part of that weight.", "The d shell of La is wide enough to take in part of the neighbours' states, so its weight in the filled states and at the Fermi level can be too high.", "The f shell of La is empty in the free atom, so its count is mixed in from other states, and its weight in the filled states and at the Fermi level depends much on the projection.", "These states are calculated without spin–orbit coupling, which would split Ir 5d."], "structure": {"cell": {"a": 9.881, "c": 4.101}, "sites": [["La", "1a", 0, 0, 0], ["La", "1d", "1/3", "2/3", 0.5], ["Ir", "1e", "2/3", "1/3", 0], ["Ir", "3j", 0.016, 0.4718, 0], ["Ir", "3k", 0.0031, 0.7362, 0.5], ["Al", "3j", 0.1685, 0.7764, 0], ["Al", "3j", 0.3816, 0.2117, 0], ["Al", "3k", 0.0093, 0.279, 0.5], ["Al", "3k", 0.5549, 0.4114, 0.5]], "relaxed_in": "r²SCAN", "starting_structure": "a calculated one from the Alexandria database"}, "values": {"filled_shells": {"La 5d": {"electrons_per_atom": 2.2, "centre_eV": -2.61, "lower_mark_eV": -6.3, "upper_mark_eV": -0.6}, "La 4f": {"electrons_per_atom": 0.2, "centre_eV": -1.81, "lower_mark_eV": -4.5, "upper_mark_eV": -0.3}, "Ir 5d": {"electrons_per_atom": 8.2, "centre_eV": -3.07, "lower_mark_eV": -5.3, "upper_mark_eV": -1.4}, "Al 3p": {"electrons_per_atom": 2.1, "centre_eV": -4.07, "lower_mark_eV": -8.3, "upper_mark_eV": -0.8}}, "states_at_the_fermi_level_per_eV_per_atom": 0.2, "mean_states_per_eV_per_atom_in_ranges_from_the_fermi_level": {"−1.5 to 0 eV": 0.46, "−0.3 to 0 eV": 0.27, "0 to 0.3 eV": 0.17, "0 to 1.5 eV": 0.32}, "shares_at_the_fermi_level_percent": {"Al 3p": 45, "Ir 5d": 25, "La 5d": 11, "La 4f": 2, "the rest": 17}, "states_at_the_fermi_level_per_eV_per_atom_of_its_element": {"La 5d": 0.23, "La 4f": 0.045, "Ir 5d": 0.15, "Al 3p": 0.16}}, "ground_state": {"method": "r²SCAN", "program": "our DFT code", "energy_above_hull_meV_per_atom": 17, "magnetic_order": "none"}, "notes_on_the_results": {"notes": ["Within 1.5 eV of the Fermi level the density of states, per eV and atom and averaged over about 0.1 eV, is highest (0.62) at −1.45 eV. Within 1.5 eV of the Fermi level it is lowest (0.16) at +0.25 eV."]}, "run_times": {"this_property": ["Our DFT code, r²SCAN single point with density of states (21 atoms, 144 k-points, 1,024-point k-mesh for the density of states): 60 s on 16 vCPUs (AMD EPYC)."]}}